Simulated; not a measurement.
{"series": "recombinative desorption, as the crystal changes (reaction: C₂H₅* + H* → C₂H₆(g); face: (10-10); cover of the other sites: none; site: two top atoms that face each other across a trough)", "what_changes": "the crystal", "about": "These values are gathered from the members' own records, and the series may have further members that aren't given here. A pair of members is compared in the methods that have both. The methods disagree on it if two put it in opposite orders, each by more than any stated margin, and it's otherwise too close to tell if one is within that margin. Signs are counted likewise. A percentage is null where the mean size is within the margin. Agreement between methods doesn't show that they're right.", "quantities": [{"quantity": "the barrier from the lowest earlier minimum on the surface to the saddle, in eV", "methods_and_checks": ["Plane-wave PAW DFT on slabs in the DFT code, with no zero-point terms. A learned potential proposed the structures, r²SCAN+rVV10 converged them, and any other method is a single point on those. This sort of step missed our check against measurements. Against 6 measured barriers to the desorption of H₂ from Si, Ge and diamond, and of HCl and HBr from Ge, with zero-point terms added and the lowest of our mechanisms for each, r²SCAN+rVV10 was off by 0.33 eV on average (15% of their mean size), and too high in 4. On the same structures the error was 0.34 eV (15%) in HSE06-D3(BJ), 0.43 eV (19%) in rev-vdW-DF2, 0.49 eV (21%) in RPBE. Of 8 differences over 0.3 eV between those cases, r²SCAN+rVV10 had the right sign in 8, and was off by 0.63 eV (39%) on average. Most of the references rest on desorption peaks with an assumed prefactor, and are uncertain by about 15%. The largest misses, on diamond, are each for one mechanism. RPBE has no dispersion term, so can put a state that dispersion binds, as it does a large adsorbed molecule, far too high. The methods' agreement is therefore also counted without it."], "members": [{"member": "GaN, at two top atoms that face each other across a trough (Ga–C₂H₅ and N–H)", "r²SCAN+rVV10": 1.47, "HSE06-D3(BJ)": 1.54, "rev-vdW-DF2": 1.4, "RPBE": 1.54, "ωB97M-V": 1.69}, {"member": "InN, at two top atoms that face each other across a trough (In–C₂H₅ and N–H)", "r²SCAN+rVV10": 1.6, "HSE06-D3(BJ)": 1.69, "rev-vdW-DF2": 1.54, "RPBE": 1.71}], "agreement": {"margin": 0.03, "all methods but RPBE": {"on_each_member's_sign": {"agree": 2, "disagree": 0}, "on_each_pair's_order": {"agree": 1, "disagree": 0}}, "all methods": {"on_each_member's_sign": {"agree": 2, "disagree": 0}, "on_each_pair's_order": {"agree": 1, "disagree": 0}}, "HSE06-D3(BJ) against r²SCAN+rVV10": {"on_each_member's_sign": {"agree": 2, "disagree": 0}, "on_each_pair's_order": {"agree": 1, "disagree": 0}, "mean_difference": 0.08, "mean_absolute_difference_as_percent_of_the_mean_size": 5.2, "mean_absolute_difference_in_changes_between_members_as_percent_of_their_mean_size": 15.4}, "rev-vdW-DF2 against r²SCAN+rVV10": {"on_each_member's_sign": {"agree": 2, "disagree": 0}, "on_each_pair's_order": {"agree": 1, "disagree": 0}, "mean_difference": -0.065, "mean_absolute_difference_as_percent_of_the_mean_size": 4.2, "mean_absolute_difference_in_changes_between_members_as_percent_of_their_mean_size": 7.7}, "RPBE against r²SCAN+rVV10": {"on_each_member's_sign": {"agree": 2, "disagree": 0}, "on_each_pair's_order": {"agree": 1, "disagree": 0}, "mean_difference": 0.09, "mean_absolute_difference_as_percent_of_the_mean_size": 5.9, "mean_absolute_difference_in_changes_between_members_as_percent_of_their_mean_size": 30.8}}}, {"quantity": "the largest rise on the whole way from the reactants to the products, any desorption included, in eV", "methods_and_checks": ["Plane-wave PAW DFT on slabs in the DFT code, with no zero-point terms. A learned potential proposed the structures, r²SCAN+rVV10 converged them, and any other method is a single point on those. This sort of step missed our check against measurements. Against 6 measured barriers to the desorption of H₂ from Si, Ge and diamond, and of HCl and HBr from Ge, with zero-point terms added and the lowest of our mechanisms for each, r²SCAN+rVV10 was off by 0.33 eV on average (15% of their mean size), and too high in 4. On the same structures the error was 0.34 eV (15%) in HSE06-D3(BJ), 0.43 eV (19%) in rev-vdW-DF2, 0.49 eV (21%) in RPBE. Of 8 differences over 0.3 eV between those cases, r²SCAN+rVV10 had the right sign in 8, and was off by 0.63 eV (39%) on average. Most of the references rest on desorption peaks with an assumed prefactor, and are uncertain by about 15%. The largest misses, on diamond, are each for one mechanism. RPBE has no dispersion term, so can put a state that dispersion binds, as it does a large adsorbed molecule, far too high. The methods' agreement is therefore also counted without it."], "members": [{"member": "GaN, at two top atoms that face each other across a trough (Ga–C₂H₅ and N–H)", "r²SCAN+rVV10": 1.47, "HSE06-D3(BJ)": 1.54, "rev-vdW-DF2": 1.4, "RPBE": 1.54, "ωB97M-V": 1.69}, {"member": "InN, at two top atoms that face each other across a trough (In–C₂H₅ and N–H)", "r²SCAN+rVV10": 1.6, "HSE06-D3(BJ)": 1.69, "rev-vdW-DF2": 1.54, "RPBE": 1.71}], "agreement": {"margin": 0.03, "all methods but RPBE": {"on_each_member's_sign": {"agree": 2, "disagree": 0}, "on_each_pair's_order": {"agree": 1, "disagree": 0}}, "all methods": {"on_each_member's_sign": {"agree": 2, "disagree": 0}, "on_each_pair's_order": {"agree": 1, "disagree": 0}}, "HSE06-D3(BJ) against r²SCAN+rVV10": {"on_each_member's_sign": {"agree": 2, "disagree": 0}, "on_each_pair's_order": {"agree": 1, "disagree": 0}, "mean_difference": 0.08, "mean_absolute_difference_as_percent_of_the_mean_size": 5.2, "mean_absolute_difference_in_changes_between_members_as_percent_of_their_mean_size": 15.4}, "rev-vdW-DF2 against r²SCAN+rVV10": {"on_each_member's_sign": {"agree": 2, "disagree": 0}, "on_each_pair's_order": {"agree": 1, "disagree": 0}, "mean_difference": -0.065, "mean_absolute_difference_as_percent_of_the_mean_size": 4.2, "mean_absolute_difference_in_changes_between_members_as_percent_of_their_mean_size": 7.7}, "RPBE against r²SCAN+rVV10": {"on_each_member's_sign": {"agree": 2, "disagree": 0}, "on_each_pair's_order": {"agree": 1, "disagree": 0}, "mean_difference": 0.09, "mean_absolute_difference_as_percent_of_the_mean_size": 5.9, "mean_absolute_difference_in_changes_between_members_as_percent_of_their_mean_size": 30.8}}}, {"quantity": "the reaction energy, in eV", "methods_and_checks": ["Plane-wave PAW DFT on slabs in the DFT code, with no zero-point terms. A learned potential proposed the structures, r²SCAN+rVV10 converged them, and any other method is a single point on those. This sort of step missed our check against measurements. Against 6 measured barriers to the desorption of H₂ from Si, Ge and diamond, and of HCl and HBr from Ge, with zero-point terms added and the lowest of our mechanisms for each, r²SCAN+rVV10 was off by 0.33 eV on average (15% of their mean size), and too high in 4. On the same structures the error was 0.34 eV (15%) in HSE06-D3(BJ), 0.43 eV (19%) in rev-vdW-DF2, 0.49 eV (21%) in RPBE. Of 8 differences over 0.3 eV between those cases, r²SCAN+rVV10 had the right sign in 8, and was off by 0.63 eV (39%) on average. Most of the references rest on desorption peaks with an assumed prefactor, and are uncertain by about 15%. The largest misses, on diamond, are each for one mechanism. RPBE has no dispersion term, so can put a state that dispersion binds, as it does a large adsorbed molecule, far too high. The methods' agreement is therefore also counted without it."], "members": [{"member": "GaN, at two top atoms that face each other across a trough (Ga–C₂H₅ and N–H)", "r²SCAN+rVV10": 1.11, "HSE06-D3(BJ)": 1.19, "rev-vdW-DF2": 0.97, "RPBE": 0.47, "ωB97M-V": 1.18}, {"member": "InN, at two top atoms that face each other across a trough (In–C₂H₅ and N–H)", "r²SCAN+rVV10": 1.2, "HSE06-D3(BJ)": 1.29, "rev-vdW-DF2": 1.05, "RPBE": 0.64}], "agreement": {"margin": 0.03, "all methods but RPBE": {"on_each_member's_sign": {"agree": 2, "disagree": 0}, "on_each_pair's_order": {"agree": 1, "disagree": 0}}, "all methods": {"on_each_member's_sign": {"agree": 2, "disagree": 0}, "on_each_pair's_order": {"agree": 1, "disagree": 0}}, "HSE06-D3(BJ) against r²SCAN+rVV10": {"on_each_member's_sign": {"agree": 2, "disagree": 0}, "on_each_pair's_order": {"agree": 1, "disagree": 0}, "mean_difference": 0.085, "mean_absolute_difference_as_percent_of_the_mean_size": 7.4, "mean_absolute_difference_in_changes_between_members_as_percent_of_their_mean_size": 11.1}, "rev-vdW-DF2 against r²SCAN+rVV10": {"on_each_member's_sign": {"agree": 2, "disagree": 0}, "on_each_pair's_order": {"agree": 1, "disagree": 0}, "mean_difference": -0.145, "mean_absolute_difference_as_percent_of_the_mean_size": 12.6, "mean_absolute_difference_in_changes_between_members_as_percent_of_their_mean_size": 11.1}, "RPBE against r²SCAN+rVV10": {"on_each_member's_sign": {"agree": 2, "disagree": 0}, "on_each_pair's_order": {"agree": 1, "disagree": 0}, "mean_difference": -0.6, "mean_absolute_difference_as_percent_of_the_mean_size": 51.9, "mean_absolute_difference_in_changes_between_members_as_percent_of_their_mean_size": 88.9}}}]}